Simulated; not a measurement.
{"title": "Pb in place of Si, by its depth in Cl-covered Si(110)", "sort": "surface segregation", "process": "epitaxy on Si from the vapour, or its doping, pretreatment or contamination", "equation": "Pb (deep) + Si (shallow) → Pb (shallow) + Si (deep)", "surface": "Cl-covered Si(110): unreconstructed. Each dangling bond bears Cl. That layer is crowded, so taking an atom from it also relieves strain.", "series": [{"series": "surface segregation, as the dopant changes (crystal: Si; face: (110); cover: Cl)", "what_changes": "the dopant", "here": "Pb"}, {"series": "surface segregation, as the face changes (dopant: Pb; crystal: Si; cover: Cl)", "what_changes": "the face", "here": "(110)"}, {"series": "surface segregation, as the cover changes (dopant: Pb; crystal: Si; face: (110))", "what_changes": "the cover", "here": "Cl"}, {"series": "surface segregation, as the crystal changes (dopant: Pb; face: (110); cover: Cl)", "what_changes": "the crystal", "here": "Si"}], "method": {"slab": "The slab has 9 atomic layers, and was built at the bulk's r²SCAN+rVV10 lattice constants. Its lowest layer is held, as is the underside's ending of H. The top's reconstruction and cover were chosen, and weren't tested against others. The dopant was relaxed from the lattice's sites. No other form, such as an interstitial, was searched for. For this record DFT relaxed all but the 24 held atoms of the slab's 132 (PbSi₁₀₇H₁₂Cl₁₂), in a periodic cell of 11.53 by 10.87 Å at 90° (1.25 nm²) that is 30 Å high.", "dft": "Plane-wave PAW DFT in our DFT code, with a cutoff of 510 eV (around which the plane waves fade out), a 2×2 mesh of k-points shifted from Γ by 0.5 and 0.5 of a step, Gaussian smearing of 0.02 eV and a dipole correction. Structures were converged on r²SCAN+rVV10's own forces, to 0.03 eV/Å unless a doubt says otherwise, by our optimiser, in which a learned potential only chooses the next point. Each energy is then a single point with a search for lower electronic states, magnetic ones included. The values in HSE06-D3(BJ), rev-vdW-DF2, RPBE and ωB97M-V are such single points on r²SCAN+rVV10's structures, and not those methods' own minima or saddles. RPBE has no dispersion term, so can put a state that dispersion binds, as it does a large adsorbed molecule, far too high.", "search": "Each slab was relaxed by DFT from the built lattice, with no search for rebuilt forms, so a lower form may exist."}, "known_errors": ["This sort of step missed our check against measurements. Against 6 measured segregation enthalpies on Si(001) and Ge(001), r²SCAN+rVV10 was off by 0.29 eV on average (53% of their mean size), and too low in 4. On the same structures the error was 0.30 eV (53%) in HSE06-D3(BJ), 0.26 eV (47%) in rev-vdW-DF2, 0.28 eV (51%) in RPBE. Of 9 differences over 0.3 eV between those cases, r²SCAN+rVV10 had the right sign in 8, and was off by 0.39 eV (72%) on average. The references are all one laboratory's, from growth that may not have reached equilibrium, and no compound was checked.", "On our structures, mostly of non-metals, VASP's single points repeated 133 of r²SCAN+rVV10's barriers to 0.008 eV on average (1% of their mean size), and 159 reaction energies to 0.012 eV (1%). A finer k-mesh moved such values by under 0.01 eV on average (under 1%), and by 0.17 eV at most.", "Segregation energies can depend more on the k-mesh than that average, where the dopant gives a carrier. A dopant can also give its carrier to the surface's own states, and its energy then needn't have levelled off by the deep reference's layer.", "Energies are electronic ones, extrapolated to no smearing, with no zero-point, thermal or entropy terms and no spin–orbit coupling. They hold for this slab and coverage, and the slab's size wasn't varied for this case."], "values": [{"quantity": "segregation energy to the top atomic layer", "definition": "The neutral slab's energy with the Pb atom there, less that with it in the sixth atomic layer, so it's negative where the shallower site is favoured. There is one Pb atom to 125 Å² of the face, so neither state is the dilute bulk's. In a covered site the Pb atom starts bonded to that site's Cl.", "eV": {"r²SCAN+rVV10": 0.28, "HSE06-D3(BJ)": 0.42, "rev-vdW-DF2": 0.2, "RPBE": 0.17, "ωB97M-V": 0.44}, "agreement": "The slab's 4 methods with dispersion agree on the sign, and span 0.24 eV, or 86% of r²SCAN+rVV10's value. RPBE, without dispersion, has the same sign as r²SCAN+rVV10."}, {"quantity": "segregation energy to the second atomic layer", "definition": "As for the value before, at this site.", "eV": {"r²SCAN+rVV10": -0.1, "HSE06-D3(BJ)": -0.02, "rev-vdW-DF2": -0.14, "RPBE": -0.1, "ωB97M-V": -0.09}, "agreement": "The slab's 4 methods with dispersion agree on the sign, and span 0.12 eV. RPBE, without dispersion, has the same sign as r²SCAN+rVV10."}, {"quantity": "segregation energy to the third atomic layer", "definition": "As for the value before, at this site.", "eV": {"r²SCAN+rVV10": -0.07, "HSE06-D3(BJ)": -0.04, "rev-vdW-DF2": -0.08, "RPBE": -0.06, "ωB97M-V": -0.08}, "agreement": "The slab's 4 methods with dispersion agree on the sign, and span 0.04 eV. RPBE, without dispersion, has the same sign as r²SCAN+rVV10."}, {"quantity": "segregation energy to the fourth atomic layer", "definition": "As for the value before, at this site.", "eV": {"r²SCAN+rVV10": -0.05, "HSE06-D3(BJ)": -0.04, "rev-vdW-DF2": -0.06, "RPBE": -0.04, "ωB97M-V": -0.05}, "agreement": "The slab's 4 methods with dispersion agree on the sign, and span 0.02 eV. RPBE, without dispersion, has the same sign as r²SCAN+rVV10."}], "states": {"about": "All of these are r²SCAN+rVV10's, unless a key names another method. An atom's number is its place in the cell, and a bonded neighbour is any atom within about 1.3 times the sum of the covalent radii, which at a saddle can be a mere contact. Bader's charges are left out where their basins were doubtful, and on a slab with covalent bonds between like atoms, where their signs can mislead. Löwdin's are on another scale, and are too positive by the electrons that their orbitals miss, as their mean shows. A slab's gap and edges are those of the whole thin slab at its k-points, surface states and underside included, so they aren't the material's own. Those points omit Γ, so they can overstate even the slab's gap, and serve only to compare states. The dipole is the whole cell's, and is positive where its positive end is on top.", "each": [{"state": "Pb in the top atomic layer", "formula": "PbSi₁₀₇H₁₂Cl₁₂", "forms_relaxed_by_dft": 1, "bonded_neighbours_Å": {"Pb5": "Cl131 2.47, Si2 2.57, Si3 2.57, Si17 2.65"}, "loewdin_charges_e": {"Pb5": 0.4, "mean of all atoms": 0.04}, "gap_eV": {"r²SCAN+rVV10": 1.43, "HSE06-D3(BJ)": 1.84}, "band_edges_from_the_vacuum_eV": {"r²SCAN+rVV10": {"highest_filled": -6.43, "lowest_empty": -5.0}, "HSE06-D3(BJ)": {"highest_filled": -6.74, "lowest_empty": -4.9}}, "dipole_e_Å": -1.03, "positions_Å": "Si2 3.69 1.26 22.55; Si3 7.84 1.26 22.55; Pb5 5.77 2.76 22.79; Si17 5.77 4.20 20.58; Cl131 5.77 3.07 25.24"}, {"state": "Pb in the second atomic layer", "formula": "PbSi₁₀₇H₁₂Cl₁₂", "forms_relaxed_by_dft": 1, "bonded_neighbours_Å": {"Pb17": "Si21 2.57, Si20 2.57, Si5 2.61, Si29 2.62"}, "loewdin_charges_e": {"Pb17": 0.05, "mean of all atoms": 0.04}, "gap_eV": {"r²SCAN+rVV10": 1.49, "HSE06-D3(BJ)": 1.89}, "band_edges_from_the_vacuum_eV": {"r²SCAN+rVV10": {"highest_filled": -6.19, "lowest_empty": -4.7}, "HSE06-D3(BJ)": {"highest_filled": -6.49, "lowest_empty": -4.6}}, "dipole_e_Å": -0.83, "positions_Å": "Si5 5.77 2.45 22.94; Pb17 5.77 4.03 20.86; Si20 3.70 5.54 20.59; Si21 7.83 5.54 20.59; Si29 5.77 2.61 18.66"}, {"state": "Pb in the third atomic layer", "formula": "PbSi₁₀₇H₁₂Cl₁₂", "forms_relaxed_by_dft": 1, "bonded_neighbours_Å": {"Pb29": "Si26 2.57, Si27 2.57, Si41 2.60, Si17 2.60"}, "loewdin_charges_e": {"Pb29": 0.09, "mean of all atoms": 0.04}, "gap_eV": {"r²SCAN+rVV10": 1.45, "HSE06-D3(BJ)": 1.85}, "band_edges_from_the_vacuum_eV": {"r²SCAN+rVV10": {"highest_filled": -6.2, "lowest_empty": -4.76}, "HSE06-D3(BJ)": {"highest_filled": -6.51, "lowest_empty": -4.66}}, "dipole_e_Å": -0.86, "positions_Å": "Si17 5.77 4.22 20.97; Si26 3.68 1.23 18.72; Si27 7.85 1.23 18.72; Pb29 5.77 2.72 18.84; Si41 5.77 4.19 16.70"}, {"state": "Pb in the fourth atomic layer", "formula": "PbSi₁₀₇H₁₂Cl₁₂", "forms_relaxed_by_dft": 1, "bonded_neighbours_Å": {"Pb41": "Si44 2.57, Si45 2.57, Si53 2.59, Si29 2.59"}, "loewdin_charges_e": {"Pb41": 0.08, "mean of all atoms": 0.04}, "gap_eV": {"r²SCAN+rVV10": 1.44, "HSE06-D3(BJ)": 1.84}, "band_edges_from_the_vacuum_eV": {"r²SCAN+rVV10": {"highest_filled": -6.2, "lowest_empty": -4.76}, "HSE06-D3(BJ)": {"highest_filled": -6.51, "lowest_empty": -4.67}}, "dipole_e_Å": -0.86, "positions_Å": "Si29 5.77 2.59 19.01; Pb41 5.77 4.07 16.88; Si44 3.68 5.57 16.82; Si45 7.85 5.57 16.82; Si53 5.77 2.60 14.76"}, {"state": "Pb in the sixth atomic layer", "formula": "PbSi₁₀₇H₁₂Cl₁₂", "forms_relaxed_by_dft": 1, "bonded_neighbours_Å": {"Pb65": "Si68 2.57, Si69 2.57, Si77 2.58, Si53 2.58"}, "loewdin_charges_e": {"Pb65": 0.08, "mean of all atoms": 0.04}, "gap_eV": {"r²SCAN+rVV10": 1.44, "HSE06-D3(BJ)": 1.84}, "band_edges_from_the_vacuum_eV": {"r²SCAN+rVV10": {"highest_filled": -6.2, "lowest_empty": -4.76}, "HSE06-D3(BJ)": {"highest_filled": -6.51, "lowest_empty": -4.67}}, "dipole_e_Å": -0.86, "positions_Å": "Si53 5.77 2.59 15.13; Pb65 5.77 4.08 13.02; Si68 3.68 5.57 12.99; Si69 7.85 5.57 12.99; Si77 5.77 2.60 10.91"}]}, "run_times": ["r²SCAN+rVV10 relaxation in our DFT code, with the learned potential PET-MAD choosing the steps, 5 runs (132 atoms): 102 to 332 s each on 16 vCPUs (AMD EPYC, Intel Xeon).", "r²SCAN+rVV10 single point in our DFT code, with a search for lower electronic states, 5 runs (132 atoms): 120 to 159 s each on 16 vCPUs (AMD EPYC, Intel Xeon).", "rev-vdW-DF2 single point in our DFT code, with a search for lower electronic states, 5 runs (132 atoms): 91 to 120 s each on 16 vCPUs (AMD EPYC, AMD EPYC 9755, Intel Xeon).", "RPBE single point in our DFT code, with a search for lower electronic states, 5 runs (132 atoms): 79 to 211 s each on 16 vCPUs (AMD EPYC, Intel Xeon).", "HSE06-D3(BJ) single point in our DFT code, with a search for lower electronic states, 5 runs (132 atoms): 483 to 824 s each on 16 vCPUs (AMD EPYC).", "a run of our DFT code that needed more memory, 5 runs (132 atoms): 1,402 to 2,800 s each on 16 vCPUs (AMD EPYC, Intel Xeon).", "ωB97M-V single point in our DFT code, with a search for lower electronic states, 2 runs (132 atoms): 74 to 78 s each on one H100.", "ωB97M-V single point in our DFT code, with a search for lower electronic states, 3 runs (132 atoms): 1,851 to 3,427 s each on 32 vCPUs (AMD EPYC, Intel Xeon)."]}